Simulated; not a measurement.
{"material": "TiAl₂ on CdTe(001)", "family": "metallic compounds on III–V and II–VI semiconductors", "design": {"semiconductor": "CdTe", "face": "(001)", "contact": "TiAl2"}, "name": "TiAl₂ on CdTe(001)", "semiconductor": "CdTe", "semiconductor_face": "(001)", "contact": "TiAl2", "contact_structure": "relaxed from COD 1528043", "contact_space_group": "Cmmm", "spin": "none, so any magnetic order is left out", "terminating_element": null, "segregated_element": null, "method": "Periodic cells of alternating semiconductor and contact, each with two interfaces and its own orientation of the contact, which takes the strain. The learned potential PET-MAD chose each cell's endings and arrangement. Our DFT code then relaxed all but the semiconductor's middle in r²SCAN (PAW, 480 eV). A barrier joins r²SCAN's Fermi level to the bulk's HSE06 band edges through the electrostatic potential in that middle, with spin–orbit coupling in the valence edge. It and the interface energy are means of the cell's two interfaces. The interface energy is against the bulk semiconductor and the strained contact, whose strain energy is the learned potential's, at the chemical potentials given, which are in the middle of any range that is left free, and against the pure element for any added atoms. That with no reservoir has each cell at the potentials that favour it least, of those that the two crystals allow. A relaxation has settled once its forces are under 0.12 eV/Å and the next step promises under 0.03 eV, or once they are under 0.35 eV/Å and two steps have gained under 0.03 eV.", "check_against_measurements": {"summary": "This method failed its comparison with measurements on such contacts. Against 47 published barriers of cleanly laid contacts on III–V crystals, nearly all pure metals and two on an antimony-covered face, it was 0.30 eV off (root mean square), and 0.19 eV too low on average. The difference between two contacts on one crystal was 0.22 eV off, which is worse than the 0.17 eV of predicting none, though the difference between two semiconductors under one metal did beat that. These compounds, the ordered alloys and interface energies are unchecked. So these values are this method's, and aren't known to be a real contact's.", "properties": {}}, "notes": ["with one cell, the barrier is that of the arrangement found, and another search could give a different one", "every interface is clean and at 0 K; the search lets the outer 3 to 4 Å of each crystal mix, which for a reactive metal can take up most or all of the contact, as that may be only 11 Å thick", "the search is short and can miss the lowest arrangement, and the barriers have no image lowering or band bending", "the k-mesh is shifted to leave out the zone's centre, so states at a band's very edge aren't sampled; a negative barrier means that the Fermi level lies in the band, and its size is rough", "VASP supplied the band edges' small steps from the k-mesh to the true extrema, and the spin–orbit shift", "the comparison with measurements above has no II–VI crystal; in a separate one, electron barriers on ZnS, ZnTe and CdTe were nearly 0.4 eV too low"], "caution": "Some of these results are doubtful; see the notes after them.", "electron_barrier_eV": 0.37, "hole_barrier_eV": 0.87, "hse06_band_gap_eV": 1.24, "interface_energy_J_per_m2": 0.88, "interface_energy_with_no_reservoir_J_per_m2": 1.2, "values_are": "means over the cells", "cells_without_a_result": 0, "barrier_standard_error_eV": 0.14, "barrier_standard_error_is": "from the 0.14 eV by which such a contact's cells usually scatter", "chemical_potentials_against_the_elements_eV": {"Cd": -0.57, "Te": -0.57, "Ti": -0.71, "Al": -0.36}, "cells": [{"contact_face": "(010)", "contact_strains_percent": [6.0, 4.0], "area_angstrom2": 86.1, "formula": "Al60Cd26Te32Ti30", "electron_barrier_eV": 0.37, "hole_barrier_eV": 0.87, "interface_energy_J_per_m2": 0.88, "k_mesh": [4, 4, 1], "largest_force_eV_per_angstrom": 0.116, "relaxation_settled": true, "thickest_mixed_layer_angstrom": 0.0, "contact_atoms": 90, "contact_atoms_over_3.6_angstrom_from_the_semiconductors": 70, "structure_from_the_learned_potential": {"lattice_angstrom": [[9.278, 0.0, 0.0], [0.0, 9.278, 0.0], [2.885, -0.108, 42.467]], "species": ["Al", "Al", "Al", "Al", "Al", "Al", "Al", "Al", "Al", "Al", "Ti", "Ti", "Ti", "Ti", "Ti", "Al", "Al", "Al", "Al", "Al", "Te", "Te", "Te", "Te", "Cd", "Cd", "Cd", "Te", "Te", "Te", "Te", "Cd", "Cd", "Cd", "Cd", "Te", "Te", "Te", "Te", "Cd", "Cd", "Cd", "Cd", "Te", "Te", "Te", "Te", "Cd", "Cd", "Cd", "Cd", "Te", "Te", "Te", "Te", "Cd", "Cd", "Cd", "Cd", "Te", "Te", "Te", "Te", "Cd", "Cd", "Cd", "Cd", "Te", "Te", "Te", "Te", "Cd", "Cd", "Cd", "Te", "Te", "Te", "Te", "Al", "Al", "Al", "Al", "Al", "Ti", "Ti", "Ti", "Ti", "Ti", "Al", "Al", "Al", "Al", "Al", "Al", "Al", "Al", "Al", "Al", "Ti", "Ti", "Ti", "Ti", "Ti", "Al", "Al", "Al", "Al", "Al", "Al", "Al", "Al", "Al", "Al", "Ti", "Ti", "Ti", "Ti", "Ti", "Al", "Al", "Al", "Al", "Al", "Al", "Al", "Al", "Al", "Al", "Ti", "Ti", "Ti", "Ti", "Ti", "Al", "Al", "Al", "Al", "Al", "Al", "Al", "Al", "Al", "Al", "Ti", "Ti", "Ti", "Ti", "Ti"], "cartesian_positions_angstrom": [[9.077, 7.468, -15.464], [7.23, 1.884, -15.458], [5.399, 5.617, -15.457], [1.652, 3.764, -15.451], [3.484, 0.031, -15.439], [2.596, 6.541, -15.409], [4.44, 2.818, -15.399], [0.731, 0.973, -15.403], [8.146, 4.682, -15.406], [6.293, 8.382, -15.396], [0.722, 5.639, -13.632], [6.311, 3.726, -13.62], [8.165, 9.296, -13.611], [4.446, 7.451, -13.607], [2.568, 1.915, -13.599], [3.538, 4.698, -13.456], [5.376, 0.972, -13.441], [9.07, 2.829, -13.427], [1.603, 8.367, -13.388], [7.269, 6.551, -13.365], [5.389, 5.568, -11.61], [3.513, 0.048, -11.597], [1.623, 3.863, -11.573], [7.235, 1.82, -11.572], [9.126, 7.441, -11.312], [0.241, 4.336, -8.861], [4.533, 0.125, -8.733], [9.26, 6.994, -8.431], [4.655, 2.738, -8.218], [4.62, 6.775, -8.209], [9.304, 1.787, -8.114], [6.955, 2.324, -6.573], [6.9, 6.962, -6.551], [2.372, 2.32, -6.558], [2.367, 6.971, -6.541], [6.959, 4.639, -4.92], [6.959, 9.278, -4.92], [2.32, 4.639, -4.92], [2.32, 9.278, -4.92], [0.0, 0.0, -3.28], [0.0, 4.639, -3.28], [4.639, 0.0, -3.28], [4.639, 4.639, -3.28], [0.0, 2.32, -1.64], [0.0, 6.959, -1.64], [4.639, 2.32, -1.64], [4.639, 6.959, -1.64], [2.32, 6.959, 0.0], [2.32, 2.32, 0.0], [6.959, 6.959, 0.0], [6.959, 2.32, 0.0], [2.32, 9.278, 1.64], [2.32, 4.639, 1.64], [6.959, 9.278, 1.64], [6.959, 4.639, 1.64], [4.639, 4.639, 3.28], [4.639, 0.0, 3.28], [9.278, 4.639, 3.28], [9.278, 0.0, 3.28], [4.639, 6.959, 4.92], [4.639, 2.32, 4.92], [9.278, 6.959, 4.92], [9.278, 2.32, 4.92], [6.949, 2.338, 6.538], [6.96, 6.902, 6.555], [2.314, 2.38, 6.558], [2.312, 6.993, 6.575], [2.801, 0.053, 8.129], [7.162, 4.602, 8.205], [1.906, 4.681, 8.211], [6.894, -0.018, 8.419], [4.526, 4.515, 8.632], [0.262, 0.314, 8.95], [6.376, 9.237, 11.28], [0.792, 1.788, 11.539], [2.678, 7.321, 11.556], [4.574, 3.563, 11.566], [8.26, 5.604, 11.579], [4.565, 8.296, 13.336], [8.199, 0.84, 13.354], [6.409, 4.586, 13.406], [0.838, 6.443, 13.427], [2.677, 2.714, 13.428], [1.759, 9.214, 13.575], [9.167, 3.668, 13.58], [3.616, 5.48, 13.584], [5.476, 1.743, 13.588], [7.311, 7.38, 13.599], [7.327, 2.72, 15.368], [5.463, 6.422, 15.375], [9.19, 8.286, 15.372], [1.751, 4.582, 15.377], [3.61, 0.846, 15.378], [0.798, 1.78, 15.413], [2.713, 7.369, 15.424], [4.544, 3.632, 15.424], [8.246, 5.512, 15.435], [6.393, 9.208, 15.432], [1.755, 9.211, 17.216], [5.472, 1.782, 17.209], [3.61, 5.493, 17.213], [9.182, 3.641, 17.212], [7.322, 7.358, 17.213], [2.685, 2.71, 17.412], [6.397, 4.569, 17.417], [4.538, 8.277, 17.425], [0.83, 6.431, 17.417], [8.252, 0.862, 17.423], [0.829, 1.789, 19.189], [4.539, 3.639, 19.184], [2.682, 7.352, 19.19], [8.251, 5.499, 19.186], [6.394, 9.21, 19.187], [3.612, 0.86, 19.384], [7.322, 2.716, 19.384], [5.467, 6.424, 19.383], [1.757, 4.569, 19.381], [9.178, 8.282, 19.385], [2.684, 2.716, 21.22], [6.394, 4.572, 21.219], [4.539, 8.284, 21.22], [0.828, 6.426, 21.22], [8.25, 0.862, 21.219], [5.467, 1.79, 21.22], [9.178, 3.644, 21.22], [7.322, 7.355, 21.22], [3.611, 5.499, 21.22], [1.756, 9.212, 21.22], [3.614, 0.861, 23.056], [7.324, 2.714, 23.058], [5.469, 6.426, 23.056], [1.76, 4.567, 23.055], [9.18, 8.28, 23.054], [4.542, 3.644, 23.257], [8.25, 5.497, 23.249], [6.397, 9.213, 23.252], [2.687, 7.354, 23.253], [0.83, 1.785, 23.254], [2.686, 2.715, 25.024], [6.4, 4.575, 25.026], [4.542, 8.286, 25.02], [0.828, 6.423, 25.012], [8.252, 0.854, 25.026], [5.473, 1.791, 25.232], [9.178, 3.637, 25.222], [7.327, 7.359, 25.221], [3.613, 5.501, 25.228], [1.757, 9.204, 25.226]]}, "structure_relaxed_in_r2scan": {"lattice_angstrom": [[9.278, 0.0, 0.0], [0.0, 9.278, 0.0], [2.879, -0.101, 42.483]], "species": ["Al", "Al", "Al", "Al", "Al", "Al", "Al", "Al", "Al", "Al", "Ti", "Ti", "Ti", "Ti", "Ti", "Al", "Al", "Al", "Al", "Al", "Te", "Te", "Te", "Te", "Cd", "Cd", "Cd", "Te", "Te", "Te", "Te", "Cd", "Cd", "Cd", "Cd", "Te", "Te", "Te", "Te", "Cd", "Cd", "Cd", "Cd", "Te", "Te", "Te", "Te", "Cd", "Cd", "Cd", "Cd", "Te", "Te", "Te", "Te", "Cd", "Cd", "Cd", "Cd", "Te", "Te", "Te", "Te", "Cd", "Cd", "Cd", "Cd", "Te", "Te", "Te", "Te", "Cd", "Cd", "Cd", "Te", "Te", "Te", "Te", "Al", "Al", "Al", "Al", "Al", "Ti", "Ti", "Ti", "Ti", "Ti", "Al", "Al", "Al", "Al", "Al", "Al", "Al", "Al", "Al", "Al", "Ti", "Ti", "Ti", "Ti", "Ti", "Al", "Al", "Al", "Al", "Al", "Al", "Al", "Al", "Al", "Al", "Ti", "Ti", "Ti", "Ti", "Ti", "Al", "Al", "Al", "Al", "Al", "Al", "Al", "Al", "Al", "Al", "Ti", "Ti", "Ti", "Ti", "Ti", "Al", "Al", "Al", "Al", "Al", "Al", "Al", "Al", "Al", "Al", "Ti", "Ti", "Ti", "Ti", "Ti"], "cartesian_positions_angstrom": [[9.079, 7.459, -15.464], [7.233, 1.87, -15.448], [5.393, 5.6, -15.456], [1.655, 3.755, -15.436], [3.502, 0.032, -15.433], [2.603, 6.526, -15.413], [4.443, 2.81, -15.386], [0.731, 0.967, -15.414], [8.152, 4.669, -15.416], [6.295, 8.384, -15.4], [0.711, 5.658, -13.658], [6.336, 3.725, -13.637], [8.189, 9.261, -13.634], [4.448, 7.443, -13.622], [2.545, 1.896, -13.619], [3.537, 4.68, -13.479], [5.381, 0.966, -13.459], [9.073, 2.811, -13.44], [1.649, 8.378, -13.467], [7.226, 6.524, -13.457], [5.414, 5.536, -11.638], [3.501, 0.048, -11.615], [1.6, 3.929, -11.578], [7.253, 1.752, -11.584], [9.098, 7.507, -11.291], [0.243, 4.384, -8.9], [4.52, 0.118, -8.771], [9.256, 7.041, -8.364], [4.653, 2.739, -8.219], [4.616, 6.761, -8.22], [9.299, 1.824, -8.139], [6.954, 2.324, -6.585], [6.88, 6.958, -6.557], [2.362, 2.32, -6.571], [2.373, 6.971, -6.547], [6.959, 4.639, -4.92], [6.959, 9.278, -4.92], [2.32, 4.639, -4.92], [2.32, 9.278, -4.92], [0.0, 0.0, -3.28], [0.0, 4.639, -3.28], [4.639, 0.0, -3.28], [4.639, 4.639, -3.28], [0.0, 2.32, -1.64], [0.0, 6.959, -1.64], [4.639, 2.32, -1.64], [4.639, 6.959, -1.64], [2.32, 6.959, 0.0], [2.32, 2.32, 0.0], [6.959, 6.959, 0.0], [6.959, 2.32, 0.0], [2.32, 9.278, 1.64], [2.32, 4.639, 1.64], [6.959, 9.278, 1.64], [6.959, 4.639, 1.64], [4.639, 4.639, 3.28], [4.639, 0.0, 3.28], [9.278, 4.639, 3.28], [9.278, 0.0, 3.28], [4.639, 6.959, 4.92], [4.639, 2.32, 4.92], [9.278, 6.959, 4.92], [9.278, 2.32, 4.92], [6.949, 2.351, 6.539], [6.96, 6.882, 6.558], [2.313, 2.373, 6.569], [2.311, 6.983, 6.588], [2.788, 0.044, 8.142], [7.181, 4.601, 8.207], [1.91, 4.672, 8.218], [6.879, -0.017, 8.358], [4.539, 4.505, 8.694], [0.244, 0.321, 8.972], [6.335, 9.283, 11.263], [0.78, 1.798, 11.544], [2.691, 7.306, 11.575], [4.585, 3.506, 11.577], [8.241, 5.662, 11.591], [4.531, 8.278, 13.402], [8.248, 0.859, 13.42], [6.41, 4.579, 13.424], [0.84, 6.432, 13.443], [2.683, 2.716, 13.447], [1.761, 9.212, 13.578], [9.144, 3.657, 13.592], [3.644, 5.492, 13.594], [5.504, 1.715, 13.612], [7.302, 7.397, 13.623], [7.327, 2.718, 15.377], [5.466, 6.421, 15.382], [9.193, 8.279, 15.371], [1.753, 4.582, 15.356], [3.61, 0.853, 15.369], [0.807, 1.783, 15.398], [2.703, 7.358, 15.415], [4.546, 3.628, 15.404], [8.252, 5.514, 15.422], [6.397, 9.204, 15.427], [1.759, 9.217, 17.208], [5.467, 1.784, 17.203], [3.604, 5.492, 17.209], [9.194, 3.642, 17.205], [7.323, 7.357, 17.211], [2.688, 2.712, 17.403], [6.398, 4.568, 17.408], [4.534, 8.275, 17.417], [0.83, 6.431, 17.408], [8.258, 0.865, 17.414], [0.834, 1.791, 19.204], [4.541, 3.638, 19.201], [2.68, 7.352, 19.207], [8.254, 5.499, 19.202], [6.396, 9.211, 19.201], [3.617, 0.86, 19.388], [7.327, 2.716, 19.386], [5.468, 6.425, 19.383], [1.758, 4.569, 19.387], [9.173, 8.282, 19.387], [2.686, 2.713, 21.222], [6.397, 4.57, 21.224], [4.54, 8.282, 21.223], [0.828, 6.424, 21.223], [8.252, 0.86, 21.223], [5.468, 1.788, 21.225], [9.18, 3.643, 21.223], [7.324, 7.352, 21.226], [3.614, 5.498, 21.222], [1.757, 9.208, 21.22], [3.613, 0.86, 23.063], [7.324, 2.715, 23.059], [5.464, 6.426, 23.06], [1.758, 4.567, 23.061], [9.183, 8.282, 23.059], [4.543, 3.644, 23.247], [8.248, 5.494, 23.239], [6.398, 9.215, 23.241], [2.686, 7.353, 23.246], [0.828, 1.784, 23.244], [2.686, 2.714, 25.038], [6.398, 4.572, 25.042], [4.546, 8.29, 25.035], [0.823, 6.42, 25.029], [8.252, 0.855, 25.041], [5.48, 1.791, 25.247], [9.17, 3.634, 25.234], [7.325, 7.36, 25.233], [3.615, 5.499, 25.247], [1.752, 9.208, 25.236]]}}], "notes_on_the_results": {"notes": ["in cell 1 the two interfaces together are rich in the semiconductor's anions, as the search could choose among a face's endings and add atoms; a real contact with fewer to draw on could have another barrier", "the search could add or remove atoms at the chemical potentials given, as if from a reservoir, and the interface energy includes what that gained; had the two crystals been their only source, with pure elements left over, the same cells would give 1.20 J/m², or less if those elements reacted in turn", "the calculated gap is 0.2 to 0.4 eV narrower than the measured one"]}, "run_times": ["structure search with the learned potential PET-MAD (148 atoms): 917 s on 16 vCPUs (Intel Xeon).", "r²SCAN relaxation in our DFT code (148 atoms): 158 s on 16 vCPUs (AMD EPYC).", "r²SCAN single point in our DFT code (148 atoms): 306 s on 60 vCPUs (AMD EPYC)."]}